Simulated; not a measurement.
{"formula": "FrPbSn", "space_group": "P4/nmm", "property": "Mössbauer parameters", "of": {"nucleus": "119Sn"}, "method": {"name": "r²SCAN", "program": "dft", "known_error": "In our tests its isomer shifts missed 27 measured ones by 0.12 mm/s on average, and its splittings were typically a quarter off, and too large for tin(II)."}, "notes": ["The parameters are for atoms at rest. Velocities are for the γ ray of 23.87 keV. The splitting has the sign of eQVzz, for the excited level's tabulated quadrupole moment Q of −132 mb (Stone, IAEA, INDC(NDS)-0833, 2021).", "The isomer shift is against CaSnO₃ or SnO₂, from the density at the nucleus by a straight line that is fitted to the measured shifts of 27 sites. How well it ranks similar crystals hasn't been tested.", "Spin–orbit coupling is left out, which can move the gradients at and beside Pb and Sn. In our tests it moved some heavy elements' by next to nothing, and Bi's in Bi₂Se₃ by over half.", "The remaining notes are on the crystal's structure and ground state.", "Nearly all the compounds of Fr from which the hull is built are copies of like elements' compounds, so a missing competing phase is likelier than usual."], "values": {"sites": {"Sn": {"isomer_shift_mm_per_s": 2.38, "quadrupole_splitting_mm_per_s": 0.86, "Vzz_1e21_V_per_m2": -10.4, "asymmetry": 0, "Vzz_axis": "along c"}}}, "structure": {"origin_choice": 2, "cell": {"a": 5.346, "c": 9.115}, "sites": [["Fr", "2c", 0.25, 0.25, 0.3394], ["Pb", "2a", 0.75, 0.25, 0], ["Sn", "2c", 0.25, 0.25, 0.8169]], "relaxed_in": "r²SCAN", "starting_structure": "a guess, made by putting other elements into another crystal's structure, with its cell estimated from like compounds, by learned potentials and a fit to DFT's volumes"}, "ground_state": {"method": "r²SCAN", "program": "dft", "energy_above_hull_meV_per_atom": 31, "magnetic_order": "none"}, "notes_on_the_results": {"notes": ["By Löwdin's projections, Sn's valence shell holds 1.62 s and 2.90 p electrons, of which the p orbital along the axis of Vzz holds 1.14 electrons, and the two across it 0.88 each on average. These counts move charge from anions to cations, so they compare only between sites with like neighbours, and to about 0.03 electron. In our tests such counts followed large changes of a gradient, but not always those of about 10%. In a few test crystals an s electron was worth about +3.6 mm/s of shift, and a p electron −0.4.", "The remaining notes are on the crystal's structure and ground state.", "Spin–orbit coupling takes the ground state's density of states at the Fermi level from 0.23 to 0.29 per eV per atom."]}, "run_times": {"this_property": ["r²SCAN single point with electric field gradients (6 atoms, 1,452 k-points): 8 s on 16 vCPUs (AMD EPYC).", "r²SCAN single point with electric field gradients (6 atoms, 720 k-points): 55 s on 4 vCPUs (Intel Xeon).", "r²SCAN single point (6 atoms, 384 k-points): 50 s on 4 vCPUs (Intel Xeon).", "Together these used 9.1 vCPU-minutes."]}}